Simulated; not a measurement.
{"formula": "ScAlO3", "space_group": "P2_1/m", "property": "electronic permittivity and Born charges", "method": {"name": "HSE06 perturbation theory, with the ions held, on the structure from r²SCAN", "program": "dft", "known_error": "In our tests of HSE06 on 19 crystals without moments, the electronic permittivity was typically 2% from the measured one, and at worst 35% too low."}, "notes": ["The indices and the reflectance, at normal incidence, hold well below the gap and above the vibrations, and the polarisability is by Clausius and Mossotti's relation. A single permittivity is a mean over directions, and the single index and the reflectance follow from the mean electronic permittivity. The principal indices are listed lowest first, and the birefringence is their spread.", "Tensors have x along a and y in the plane of a and b, and a Born tensor is that of the atom at its site's listed position, with a row for each direction of the field. An element's sites are numbered in the structure's order.", "The structure's stability wasn't tested in HSE06.", "The remaining notes are on the crystal's structure and ground state.", "The gap in r²SCAN is typically 20 to 30% too narrow, by our tests."], "values": {"electronic_permittivity": 3.15, "refractive_index": 1.78, "principal_refractive_indices": [1.736, 1.763, 1.828], "birefringence": 0.092, "reflectance_below_the_gap": 0.078, "electronic_polarisability_Å3_per_formula_unit": 5.91, "electronic_permittivity_tensor": [[3.02, 0, -0.03], [0, 3.34, 0], [-0.03, 0, 3.1]], "born_charges_e": [{"site": "Sc", "mean": 3.43, "tensor": [[2.98, 0, -0.14], [0, 4.11, 0], [-0.13, 0, 3.19]]}, {"site": "Al", "mean": 2.93, "tensor": [[2.92, 0, 0.2], [0, 2.67, 0], [0.13, 0, 3.21]]}, {"site": "O1", "mean": -2.13, "tensor": [[-1.75, 0, -0.24], [0, -2.16, 0], [-0.11, 0, -2.48]]}, {"site": "O2", "mean": -2.06, "tensor": [[-1.67, 0, -0.36], [0, -2.07, 0], [-0.48, 0, -2.44]]}, {"site": "O3", "mean": -2.17, "tensor": [[-2.49, 0, 0.53], [0, -2.56, 0], [0.59, 0, -1.48]]}]}, "structure": {"cell": {"a": 5.157, "b": 3.236, "c": 7.434, "beta": 107.38}, "sites": [["Sc", "2e", 0.0477, 0.25, 0.3257], ["Al", "2e", 0.475, 0.25, 0.8347], ["O", "2e", 0.1943, 0.25, 0.6122], ["O", "2e", 0.6507, 0.25, 0.1063], ["O", "2e", 0.7651, 0.25, 0.7575]], "relaxed_in": "r²SCAN", "starting_structure": "a calculated one from the Alexandria database"}, "ground_state": {"method": "r²SCAN", "program": "dft", "energy_above_hull_meV_per_atom": 31, "magnetic_order": "none"}, "notes_on_the_results": {"notes": ["The remaining notes are on the crystal's structure and ground state.", "Another structure of this formula, a measured one (COD 1544886) in space group Pnma, lies 17 meV per atom below the crystal."]}, "run_times": {"this_property": ["HSE06 single point (10 atoms, 18 k-points): 5 s on 16 vCPUs (Intel Xeon).", "HSE06 DFPT permittivity and Born charges with their ground state (10 atoms, 18 k-points, further k-points of its own for the field's response): 16 s on 16 vCPUs (AMD EPYC).", "Together these used 5.6 vCPU-minutes."]}}